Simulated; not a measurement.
{"subject": "Diffusion of one Ir adatom on W(110) under 3% of biaxial compression", "series": ["Adatoms on W(110) under 3% of biaxial compression, in which the adatom changes", "Ir adatoms on W(110), under strain, in which the biaxial strain changes"], "substrate": "The cell has W₆₄ and one adatom, in 10.62 × 10.62 Å at 109°, and is 22.2 Å high. It was cut from the bcc crystal (a = 3.162 Å in r²SCAN+rVV10), with close-packed rows along x, and its lowest 32 atoms are held. The clean slab was relaxed in each semilocal method, also from one random shake, which found nothing lower by over 0.02 eV. No other reconstruction was tried, whatever the real face does.", "method": {"r²SCAN+rVV10": "Plane-wave PAW in the DFT code, with a cutoff of 570 eV (the middle of a smooth one), 3 × 3 k-points centred on Γ, Gaussian smearing of 0.15 eV extrapolated to zero, and a dipole correction. Sites and saddles were run without spin, unless a test of each found a lower magnetic state. Each site and saddle is converged to 0.03 eV/Å on DFT's own forces, and each saddle's DFT curvature along its path is negative or nearly zero, unless a doubt says otherwise. Forces had an SCF tolerance of 1e-6 eV an atom, which is looser than the default. Each energy had the default, and the program's search for lower electronic states.", "PBEsol": "Converged in the same way at its own lattice constant (-0.2%), with a cutoff of 420 eV. Its points began at r²SCAN+rVV10's, and it had no search of its own for other sites or paths.", "RPBE": "Converged in the same way at its own lattice constant (+1.1%), with a cutoff of 420 eV. Its points began at r²SCAN+rVV10's, and it had no search of its own for other sites or paths.", "search": "The learned potential PET-MAD-S v1.6.0 and then PET-OMAD-S v1.0.0, corrected to this case's 9 r²SCAN+rVV10 points, proposed the structures. From 6 unlike places it found 1 site and traced 2 paths between sites, and 2 exchanges with one surface atom, of which DFT followed the lowest if it came within about 0.6 eV of the hops. Every energy here is DFT's, but which sites a saddle joins, and the stability of each point in other directions, rest on that corrected potential. An exchange that DFT didn't follow can still end far below the adatom's lowest site.", "left_out": "The energies have no zero-point or thermal part, and no spin–orbit coupling. The cell is neutral, and the surface has no defects but those named."}, "known_errors": ["No measurement on a strained, capped, alloyed or partly covered metal was compared. Against 87 measured barriers on flat faces, mostly of metals, r²SCAN+rVV10's median error is 26% (0.08 eV), more often too high than too low, which misses our mark of 20%. Between cases that share an adatom or a substrate and differ by over 0.1 eV, it has the right order in 169 of 186 pairs, with a mean error of 47% of the mean difference. The measurements have errors too, and those of different laboratories sometimes differ severalfold. On the 67 that all three have, the median errors are 25% in r²SCAN+rVV10, 26% in PBEsol and 19% in RPBE.", "Against 26 measured adsorption energies of metal atoms, nearly all on metals, r²SCAN+rVV10's median error is 26% (0.53 eV; always guessing the measured median gives 15%), and it binds too strongly in 21. That misses our mark of 10%.", "A harder search from other starts, begun on another potential, was made for 24 random cases of this sort. It changed none of 31 barriers by over 0.03 eV, and 2 more had a value in only one of the searches. Rearranged structures are only met by chance, and it met one over 0.1 eV below the usual search's lowest in 1 of those cases. In one its lowest site was 1.6 eV (20%) higher.", "In 15 random cases on flat metals, two more layers with a finer k-mesh and more vacuum changed barriers by a mean of 0.01 eV (2% of their mean size) and at most 0.03 eV, and adsorption energies by a mean of 0.04 eV (1% or less of their mean size) and at most 0.14 eV. In 1 case the larger cell gave no barrier. In one more the two cells' lowest sites were unlike structures, 2.8 eV apart.", "In 11 random cases on flat metals, a wider cell changed barriers by a mean of 0.01 eV (3% of their mean size) and at most 0.07 eV, and adsorption energies by a mean of 0.04 eV (1% of their mean size) and at most 0.11 eV. In one more the two cells' lowest sites were unlike structures, 1.1 eV apart."], "meanings": "An adsorption energy is from the clean slab and the free atom, and is negative where the atom binds. A barrier for hopping is the highest saddle on the lowest route that was found from the adatom's lowest site to a copy of it, less that site's energy. A structure counts as rearranged, and not as a site, if an atom of the slab has left its place, or if the adatom lies over 2 Å below where it would touch the slab from above (by covalent radii).", "energies_eV": {"barrier for hopping, in the easiest direction": {"r²SCAN+rVV10": 0.987, "PBEsol": 0.957, "RPBE": 0.886}, "adsorption energy": {"r²SCAN+rVV10": -7.735, "PBEsol": -8.39, "RPBE": -6.985}}, "agreement_between_methods": ["The barrier for hopping spans 0.101 eV among these 3 methods, or 11% of their mean size.", "The adsorption energy spans 1.405 eV among these 3 methods, or 18% of their mean size.", "They agree on the sign of each energy that more than one of them gives."], "rates_per_second": {"about": "At 25, 100, 250 and 400 °C, for crossing one copy of that saddle from the site that its barrier counts from, by transition-state theory with no tunnelling or recrossing. Every method takes r²SCAN+rVV10's prefactors, which treat the adatom alone, on a held slab, as a quantum harmonic oscillator. The prefactors haven't been checked against measurements, and an error of 0.1 eV in a barrier changes a rate 49-fold at 25 °C and 5.6-fold at 400 °C.", "hopping, in the easiest direction": {"prefactor": "1.3e12, 1.3e12, 1.3e12, 1.3e12 (from vibrations of 1.3, 3.1 and 5.5 THz at the site, and 3.0 and 5.5 THz across the saddle)", "r²SCAN+rVV10": "2.8e-5, 6.2e-2, 4.1e2, 5.4e4", "PBEsol": "8.9e-5, 1.6e-1, 8.0e2, 9.1e4", "RPBE": "1.4e-3, 1.4e0, 3.9e3, 3.1e5", "fastest_over_slowest": "51, 23, 9.4, 5.7"}}, "routes_in_r²SCAN+rVV10": {"barrier for hopping, in the easiest direction": "Routes of this height span the whole plane. On the corrected potential one of them has 1 move, of 2.7 Å, and advances by (2.7, 0.0) Å."}, "sites_and_saddles_in_r²SCAN+rVV10": {"lowest site": {"place": "a long bridge (the lattice's own site)", "nearest_neighbours_A": "2 W at 2.43, 2 W at 2.80", "height_over_the_clean_slab's_outermost_atom_A": 1.87, "most_displaced_atom_of_the_slab": "W, by 0.08 Å", "adatom's_Bader_charge_e": -0.85, "adatom's_Hirshfeld_moment_muB": 0.0, "change_in_the_work_function_eV": -0.38, "atoms_around_the_adatom_A": "Ir 0.00 0.00 0.00; W 0.93 1.31 -1.83; W -0.92 -1.31 -1.83; W -1.75 1.24 -1.80; W 1.75 -1.24 -1.80; W 0.00 0.00 -4.07"}, "saddle of the hop": {"energy_over_the_lowest_site_eV": 0.987, "place": "a short bridge", "nearest_neighbours_A": "2 W at 2.39", "height_over_the_clean_slab's_outermost_atom_A": 1.94, "most_displaced_atom_of_the_slab": "W, by 0.08 Å", "adatom's_Bader_charge_e": -0.79, "adatom's_Hirshfeld_moment_muB": 0.0, "change_in_the_work_function_eV": -0.32, "adatom's_rough_share_of_the_motion_along_the_path": 0.93, "atoms_around_the_adatom_A": "Ir 0.00 0.00 0.00; W -1.41 -0.01 -1.93; W 1.41 0.01 -1.93; W 0.43 2.49 -1.87; W -0.43 -2.49 -1.87; W -2.23 2.51 -1.91; W 2.23 -2.51 -1.91"}}, "clean_surface": {"work_function_eV": {"r²SCAN+rVV10": 5.13, "PBEsol": 5.03, "RPBE": 4.82}, "top_layer's_d_band_centre_from_the_Fermi_level_eV": {"r²SCAN+rVV10": {"W": -0.04}}}, "free_atom": {"moment_muB": {"r²SCAN+rVV10": 3.0, "PBEsol": 3.0, "RPBE": 3.0}}, "run_times": ["r²SCAN+rVV10 relaxation of a bulk metal in the DFT code (1 atoms): 9 s on 8 vCPUs (AMD EPYC).", "r²SCAN+rVV10 relaxation of a clean slab (64 atoms): 330 s on 16 vCPUs (AMD EPYC).", "search for sites and paths on the learned potential PET-MAD-S v1.6.0 (65 atoms): 164 s on 8 vCPUs (AMD EPYC).", "r²SCAN+rVV10 single points that steer the search in the DFT code, 2 runs (65 atoms): 402 to 478 s each on 16 vCPUs (Intel Xeon).", "search for sites and paths on the learned potential PET-OMAD-S v1.0.0, corrected to the DFT points so far, 2 runs (65 atoms): 134 to 174 s each on 8 vCPUs (AMD EPYC).", "r²SCAN+rVV10 points that settle a minimum, and its search for lower states, in the DFT code (65 atoms): 1,102 s on 16 vCPUs (Intel Xeon).", "r²SCAN+rVV10 points that settle a saddle, and its search for lower states, in the DFT code (65 atoms): 649 s on 16 vCPUs (AMD EPYC).", "r²SCAN+rVV10 single point of a clean slab, with the search for lower states, in the DFT code (64 atoms): 715 s on 16 vCPUs (Intel Xeon).", "r²SCAN+rVV10 states of a free atom in the DFT code (1 atoms): 242 s on 8 vCPUs (AMD EPYC).", "r²SCAN+rVV10 single points for the adatom's vibrations in the DFT code, 2 runs (65 atoms): 274 to 555 s each on 16 vCPUs (AMD EPYC, Intel Xeon).", "PBEsol relaxation of a bulk metal in the DFT code (1 atoms): 8 s on 8 vCPUs (AMD EPYC).", "PBEsol relaxation of a clean slab, 2 runs (64 atoms): 25 to 230 s each on 16 vCPUs (AMD EPYC, Intel Xeon 6975P-C).", "PBEsol single point of a clean slab, with the search for lower states, in the DFT code (64 atoms): 453 s on 16 vCPUs (Intel Xeon).", "PBEsol states of a free atom in the DFT code (1 atoms): 30 s on 8 vCPUs (AMD EPYC).", "PBEsol points that settle a minimum, and its search for lower states, in the DFT code (65 atoms): 194 s on 16 vCPUs (AMD EPYC).", "PBEsol points that settle a saddle, and its search for lower states, in the DFT code (65 atoms): 227 s on 16 vCPUs (AMD EPYC).", "RPBE relaxation of a bulk metal in the DFT code (1 atoms): 7 s on 8 vCPUs (AMD EPYC).", "RPBE relaxation of a clean slab, 2 runs (64 atoms): 37 to 636 s each on 16 vCPUs (Intel Xeon, Intel Xeon Platinum 8375C).", "RPBE single point of a clean slab, with the search for lower states, in the DFT code (64 atoms): 576 s on 16 vCPUs (Intel Xeon).", "RPBE states of a free atom in the DFT code (1 atoms): 49 s on 8 vCPUs (AMD EPYC).", "RPBE points that settle a minimum, and its search for lower states, in the DFT code (65 atoms): 311 s on 16 vCPUs (Intel Xeon).", "RPBE points that settle a saddle, and its search for lower states, in the DFT code (65 atoms): 372 s on 16 vCPUs (AMD EPYC)."]}